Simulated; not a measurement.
{"material": "TiC on ZnO(000-1)", "family": "contacts to zinc oxide and gallium oxide", "design": {"semiconductor": "ZnO", "face": "(000-1)", "contact": "TiC"}, "name": "TiC on ZnO(000-1)", "semiconductor": "ZnO", "semiconductor_face": "(000-1)", "contact": "TiC", "contact_structure": "rock salt", "contact_space_group": "Fm-3m", "spin": "none, so any magnetic order is left out", "terminating_element": null, "segregated_element": null, "method": "Periodic cells of alternating semiconductor and contact, each with two interfaces and its own orientation of the contact, which takes the strain. The learned potential PET-MAD chose each cell's endings and arrangement. Our DFT code then relaxed all but the semiconductor's middle in r²SCAN (PAW, 480 eV). A barrier joins r²SCAN's Fermi level to the bulk's HSE06 band edges through the electrostatic potential in that middle, with spin–orbit coupling in the valence edge. It is the named face's, and the interface energy is the mean of that face's and the opposite one's. The interface energy is against the bulk semiconductor and the strained contact, whose strain energy is the learned potential's, at the chemical potentials given, which are in the middle of any range that is left free, and against the pure element for any added atoms. That with no reservoir has each cell at the potentials that favour it least, of those that the two crystals allow. A relaxation has settled once its forces are under 0.12 eV/Å and the next step promises under 0.03 eV, or once they are under 0.35 eV/Å and two steps have gained under 0.03 eV.", "check_against_measurements": {"summary": "This method failed its comparison with measurements on such contacts. Against published electron barriers of 28 contacts on ZnO and β-Ga₂O₃, it was 0.57 eV off (root mean square), and 0.28 eV too low on average. The difference between two contacts was 0.75 eV off, which is worse than the 0.25 eV of predicting none, as it makes barriers vary with the metal far more than measured ones do. Compounds and interface energies are unchecked. That comparison came before the search was made to favour stoichiometric faces, and a rerun of most of its cases was still worse than predicting none. The calculated gaps of ZnO and β-Ga₂O₃ are only 2.50 and 4.19 eV, against a measured 3.35 (as quoted in Allen's thesis, University of Canterbury, 2008) and 4.88 (as quoted by Mock et al., Physical Review B 96, 245205, 2017), so hole barriers are probably too low. So these values are this method's, and aren't known to be a real contact's.", "properties": {}}, "notes": ["on this polar face the barrier is rough, as the potential's slope in the semiconductor's middle is followed in a straight line to the face", "every interface is clean and at 0 K; the search lets the outer 3 to 4 Å of each crystal mix, which for a reactive metal can take up most or all of the contact, as that may be only 11 Å thick", "the search is short and can miss the lowest arrangement, and the barriers have no image lowering or band bending", "the k-mesh is shifted to leave out the zone's centre, so states at a band's very edge aren't sampled; a negative barrier means that the Fermi level lies in the band, and its size is rough", "VASP supplied the band edges' small steps from the k-mesh to the true extrema, and the spin–orbit shift", "in choosing the cells, any more or less O than a stoichiometric face has was priced at whichever end of the semiconductor's range of chemical potentials favours it least", "the search could add or remove outer atoms, so the element that meets the contact needn't be the one that usually ends this face"], "caution": "Some of these results are doubtful; see the notes after them.", "electron_barrier_eV": -1.02, "hole_barrier_eV": 3.52, "hse06_band_gap_eV": 2.5, "interface_energy_J_per_m2": -3.31, "interface_energy_with_no_reservoir_J_per_m2": 0.46, "values_are": "means over the cells", "cells_without_a_result": 0, "barrier_standard_error_eV": 0.27, "barrier_standard_error_is": "from the 0.27 eV by which such a contact's cells usually scatter", "chemical_potentials_against_the_elements_eV": {"Zn": -1.64, "O": -1.64, "Ti": -1.04, "C": -1.04}, "cells": [{"contact_face": "(111)", "contact_strains_percent": [5.8, 5.8], "area_angstrom2": 27.3, "formula": "C15O27Ti21Zn23", "electron_barrier_eV": -1.02, "hole_barrier_eV": 3.52, "interface_energy_J_per_m2": -3.31, "rough_electron_barrier_at_the_opposite_face_eV": 0.48, "depth_of_the_deepest_atom_whose_bonding_differs_from_the_bulks_angstrom": 5.2, "k_mesh": [6, 6, 1], "largest_force_eV_per_angstrom": 0.046, "relaxation_settled": true, "thickest_mixed_layer_angstrom": 1.7, "contact_atoms": 36, "contact_atoms_over_3.6_angstrom_from_the_semiconductors": 21, "structure_from_the_learned_potential": {"lattice_angstrom": [[4.858, 2.805, 0.0], [-4.858, 2.805, 0.0], [-0.938, 0.509, 38.067]], "species": ["Ti", "Ti", "Ti", "C", "C", "C", "Ti", "Ti", "Ti", "O", "O", "O", "Ti", "Ti", "O", "O", "O", "Zn", "Zn", "Zn", "Zn", "Zn", "Zn", "O", "O", "O", "Zn", "Zn", "Zn", "O", "O", "O", "Zn", "Zn", "Zn", "O", "O", "O", "Zn", "Zn", "Zn", "O", "O", "O", "Zn", "Zn", "Zn", "O", "O", "O", "Zn", "Zn", "Zn", "O", "O", "O", "Zn", "Zn", "Ti", "O", "O", "O", "Ti", "Ti", "Ti", "C", "C", "C", "Ti", "Ti", "Ti", "C", "C", "C", "Ti", "Ti", "Ti", "C", "C", "C", "Ti", "Ti", "Ti", "C", "C", "C"], "cartesian_positions_angstrom": [[-3.917, 2.267, -15.802], [-0.667, 2.288, -15.802], [-2.301, 5.087, -15.695], [-0.706, 5.983, -14.411], [-2.281, 3.256, -14.411], [0.971, 3.196, -14.364], [-2.308, 1.55, -13.4], [-4.1, 4.054, -13.4], [-0.566, 4.084, -13.324], [-0.719, 2.089, -12.197], [-3.774, 2.407, -12.196], [-1.244, 4.475, -11.422], [-1.169, 2.762, -10.43], [0.276, 5.264, -10.428], [-0.08, 1.288, -9.739], [-2.76, 2.255, -9.739], [-0.283, 3.92, -9.221], [-1.5, 4.626, -7.639], [-2.714, 1.528, -7.755], [-4.315, 4.421, -7.747], [-1.629, 2.798, -5.66], [0.006, 0.022, -5.654], [1.622, 2.809, -5.542], [1.622, 0.934, -4.902], [-1.613, 0.945, -4.901], [-0.005, 3.751, -4.934], [1.619, 0.935, -2.929], [-1.619, 0.935, -2.929], [0.0, 3.74, -2.929], [-1.619, 2.805, -2.296], [0.0, 0.0, -2.296], [1.619, 2.805, -2.296], [-1.619, 2.805, -0.316], [0.0, 0.0, -0.316], [1.619, 2.805, -0.316], [1.619, 0.935, 0.316], [-1.619, 0.935, 0.316], [0.0, 3.74, 0.316], [1.619, 0.935, 2.296], [-1.619, 0.935, 2.296], [0.0, 3.74, 2.296], [-1.619, 2.805, 2.929], [0.0, 0.0, 2.929], [1.619, 2.805, 2.929], [-1.62, 2.8, 4.884], [-0.001, -0.005, 4.884], [1.619, 2.8, 4.867], [1.619, 0.942, 5.563], [-1.629, 0.926, 5.563], [0.009, 3.731, 5.563], [1.618, 0.953, 7.496], [3.214, 3.716, 7.496], [0.024, 3.716, 7.496], [-1.62, 2.796, 8.137], [-0.001, 5.601, 8.138], [1.619, 2.795, 8.38], [-1.617, 2.796, 10.045], [0.0, 5.598, 10.047], [1.621, 2.793, 10.399], [-3.237, 3.723, 10.719], [-1.615, 0.928, 10.722], [-0.003, 3.732, 10.724], [1.626, 1.007, 12.783], [3.176, 3.69, 12.785], [0.075, 3.688, 12.785], [-0.016, 1.844, 13.701], [-3.232, 1.886, 13.699], [-1.587, 4.65, 13.701], [0.006, 5.6, 15.092], [-1.614, 2.795, 15.092], [1.626, 2.794, 15.14], [-3.231, 3.731, 16.232], [3.243, 3.725, 16.232], [0.012, 3.725, 16.232], [1.628, 4.672, 17.487], [-1.602, 4.657, 17.49], [-0.0, 1.852, 17.487], [1.628, 2.789, 18.701], [-1.611, 2.789, 18.69], [0.009, 5.594, 18.69], [-3.232, 3.736, 19.904], [3.237, 3.721, 19.905], [0.023, 3.716, 19.901], [1.628, 4.663, 21.154], [-1.606, 4.653, 21.156], [0.003, 1.849, 21.154]]}, "structure_relaxed_in_r2scan": {"lattice_angstrom": [[4.858, 2.805, 0.0], [-4.858, 2.805, 0.0], [-0.917, 0.495, 38.009]], "species": ["Ti", "Ti", "Ti", "C", "C", "C", "Ti", "Ti", "Ti", "O", "O", "O", "Ti", "Ti", "O", "O", "O", "Zn", "Zn", "Zn", "Zn", "Zn", "Zn", "O", "O", "O", "Zn", "Zn", "Zn", "O", "O", "O", "Zn", "Zn", "Zn", "O", "O", "O", "Zn", "Zn", "Zn", "O", "O", "O", "Zn", "Zn", "Zn", "O", "O", "O", "Zn", "Zn", "Zn", "O", "O", "O", "Zn", "Zn", "Ti", "O", "O", "O", "Ti", "Ti", "Ti", "C", "C", "C", "Ti", "Ti", "Ti", "C", "C", "C", "Ti", "Ti", "Ti", "C", "C", "C", "Ti", "Ti", "Ti", "C", "C", "C"], "cartesian_positions_angstrom": [[-3.941, 2.294, -15.807], [-0.7, 2.298, -15.81], [-2.324, 5.101, -15.711], [-0.731, 6.01, -14.434], [-2.315, 3.266, -14.435], [0.945, 3.212, -14.37], [-2.337, 1.562, -13.431], [-4.124, 4.075, -13.431], [-0.619, 4.112, -13.373], [-0.752, 2.071, -12.199], [-3.763, 2.454, -12.191], [-1.279, 4.502, -11.491], [-1.24, 2.796, -10.48], [0.221, 5.312, -10.475], [-0.205, 1.313, -9.721], [-2.838, 2.356, -9.704], [-0.378, 3.975, -9.265], [-1.496, 4.594, -7.594], [-2.749, 1.808, -7.696], [-4.581, 4.288, -7.703], [-1.564, 2.762, -5.624], [0.073, -0.025, -5.616], [1.686, 2.773, -5.634], [1.675, 0.914, -4.886], [-1.564, 0.9, -4.888], [0.06, 3.707, -4.925], [1.619, 0.935, -2.929], [-1.619, 0.935, -2.929], [0.0, 3.74, -2.929], [-1.619, 2.805, -2.296], [0.0, 0.0, -2.296], [1.619, 2.805, -2.296], [-1.619, 2.805, -0.316], [0.0, 0.0, -0.316], [1.619, 2.805, -0.316], [1.619, 0.935, 0.316], [-1.619, 0.935, 0.316], [0.0, 3.74, 0.316], [1.619, 0.935, 2.296], [-1.619, 0.935, 2.296], [0.0, 3.74, 2.296], [-1.619, 2.805, 2.929], [0.0, 0.0, 2.929], [1.619, 2.805, 2.929], [-1.619, 2.803, 4.897], [0.0, -0.002, 4.897], [1.62, 2.803, 4.875], [1.62, 0.944, 5.557], [-1.629, 0.927, 5.557], [0.01, 3.732, 5.557], [1.62, 0.979, 7.5], [3.195, 3.708, 7.5], [0.044, 3.707, 7.499], [-1.619, 2.798, 8.127], [0.001, 5.603, 8.127], [1.62, 2.799, 8.4], [-1.617, 2.798, 10.034], [0.002, 5.602, 10.034], [1.622, 2.797, 10.487], [-3.237, 3.691, 10.757], [-1.582, 0.949, 10.756], [-0.033, 3.752, 10.756], [1.624, 1.013, 12.821], [3.165, 3.685, 12.823], [0.082, 3.686, 12.822], [-0.013, 1.848, 13.739], [-3.234, 1.881, 13.743], [-1.598, 4.653, 13.742], [0.004, 5.596, 15.129], [-1.616, 2.793, 15.129], [1.626, 2.79, 15.177], [-3.236, 3.728, 16.238], [3.241, 3.726, 16.236], [0.007, 3.725, 16.237], [1.624, 4.668, 17.504], [-1.608, 4.656, 17.507], [-0.001, 1.853, 17.503], [1.624, 2.789, 18.686], [-1.616, 2.791, 18.672], [0.004, 5.594, 18.672], [-3.238, 3.735, 19.871], [3.233, 3.723, 19.872], [0.017, 3.717, 19.872], [1.622, 4.668, 21.111], [-1.608, 4.653, 21.122], [-0.006, 1.851, 21.111]]}}], "notes_on_the_results": {"notes": ["in cell 1 one or more of the contact's atoms have at least four O neighbours, as in their oxide, which the mixed layer's thickness can miss; the barrier is that of this reacted interface", "in cell 1 the two interfaces together hold much more O than the semiconductor's formula gives, as the search could add and remove atoms; a real contact with less O to draw on could have another barrier", "at electron barriers under 0.37 eV the Fermi level is inside r²SCAN's own conduction band, whose electrons may hold the barrier up", "in its cell the two crystals have mixed, so the interface isn't abrupt: the barrier there is that of the mixed layer found, and not of the contact's own crystal and face, and the interface energy includes the heat of that reaction, as far as this thin cell and short search let it go", "the search could add or remove atoms at the chemical potentials given, as if from a reservoir, and the interface energy includes what that gained; had the two crystals been their only source, with pure elements left over, the same cells would give 0.46 J/m², or less if those elements reacted in turn"]}, "run_times": ["structure search with the learned potential PET-MAD, 3 runs (86 to 222 atoms): 456 to 1,308 s each on 16 vCPUs (AMD EPYC).", "r²SCAN relaxation in our DFT code (86 atoms): 143 s on 16 vCPUs (AMD EPYC).", "r²SCAN single point in our DFT code (86 atoms): 451 s on 16 vCPUs (Intel Xeon)."]}